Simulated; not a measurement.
{"formula": "SrBiCuSe3", "space_group": "P2_1/m", "property": "pair of antisites", "of": {"defect": "Bi and Sr on each other's sites", "charge": 0}, "method": {"name": "r²SCAN+rVV10 supercell, relaxed in a fixed cell", "program": "dft", "known_error": "It wasn't checked against measurement; in our tests larger cells changed it by up to 0.52 eV, and may change it by more where the two atoms aren't neighbours or leave their sites."}, "notes": ["Two nearby atoms of unlike elements, from among Bi, Cu and Sr, were exchanged in a supercell of 72 atoms that repeats every 11.0 Å, and all atoms were relaxed in the fixed cell.", "Only the neutral defect was calculated, though in a crystal with a gap a charged one may cost less.", "The values leave out spin–orbit coupling.", "The remaining notes are on the crystal's structure and ground state.", "The ground state's two gaps alone don't show whether spin–orbit coupling has inverted the bands.", "r²SCAN+rVV10 puts Cu's and Ag's filled d levels too high, so such a compound's gap is typically 0.6 to 1.1 eV too narrow, and can close.", "With spin–orbit coupling a gap in r²SCAN+rVV10 is usually too narrow, unless the bands are inverted, so it needn't be nearer the real one than the gap without."], "structure": {"cell": {"a": 8.704, "b": 4.108, "c": 8.971, "beta": 102.7}, "sites": [["Sr", "2e", 0.1774, 0.25, 0.2408], ["Bi", "2e", 0.6671, 0.25, 0.1624], ["Cu", "2e", 0.0724, 0.25, 0.5751], ["Se", "2e", 0.1025, 0.25, 0.8668], ["Se", "2e", 0.5707, 0.25, 0.8261], ["Se", "2e", 0.7842, 0.25, 0.4894]], "relaxed_in": "r²SCAN+rVV10", "starting_structure": "a calculated one from the Alexandria database"}, "values": {"energy_to_exchange_two_nearby_atoms_eV": 0.56}, "ground_state": {"method": "r²SCAN+rVV10", "program": "dft", "energy_above_hull_meV_per_atom": 25, "magnetic_order": "none"}, "notes_on_the_results": {"notes": ["The cheapest pair that stays exchanged is Bi–Sr (4.34 Å), whose exchange takes 0.56 eV.", "The mean distance to the atoms that were nearest to each site goes from 2.92 to 3.02 Å with Sr on Bi's site (6 Se) and from 3.19 to 3.12 Å with Bi on Sr's site (1 Cu and 7 Se, which end at 2.90 to 3.47 Å). Those atoms are each site's nearest before the swap, and needn't be so afterwards. The only distance that shortens by 0.4 Å or more, to under 3.6 Å, is Bi–Cu, from 3.32 to 2.90 Å.", "The crystal's gap in r²SCAN+rVV10 is 0.94 eV, and the swap leaves 2.0 empty states in it, about 0.6 eV above the valence band.", "A learned potential (PET-OMat) gave DFT its first guesses, and found no other low minimum by pushing the atoms around this pair, leaving aside any in which it goes back. Also relaxed: Bi–Sr (4.47 Å), at the same energy; Bi–Sr (4.61 Å), 0.06 eV higher. Cu–Sr (3.32 Å) doesn't count, since on relaxing one of the two atoms goes back to its own site. Further pairs were relaxed only with that potential, which puts Bi–Cu (3.54 Å) and Cu–Sr (3.64 Å) higher, though it can misrank them."]}, "run_times": {"this_property": ["The learned potential PET-OMat, relaxations of a supercell with an antisite pair (72 atoms, 6 defect positions): 39 s on 16 vCPUs (Intel Xeon).", "r²SCAN+rVV10 relaxation in a fixed cell, 5 runs (72 atoms, 8 k-points): from 63 s (9 steps) to 2.2 min (21 steps) on 16 vCPUs (AMD EPYC), summing to 8.1 min.", "r²SCAN+rVV10 single point, 12 runs: from 10 s (12 atoms, 144 k-points) to 2.6 min (72 atoms, 24 k-points) on 16 vCPUs, summing to 17 min.", "r²SCAN+rVV10 single point (12 atoms, 48 k-points): 20 s on 4 vCPUs (Intel Xeon).", "Together these used 6.8 vCPU-hours.", "Its runs, timed or not, include those on the perfect crystal."]}}